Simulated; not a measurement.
{"formula": "K2IrBr6", "space_group": "Fm-3m", "property": "orbital make-up of the electronic states", "method": {"name": "r²SCAN+rVV10, with Löwdin's projections of the states", "program": "our DFT code", "known_error": "In our tests on 61 crystals, our DFT code and VASP agreed within 0.05 eV on a centre and 1 point on a share nine times in ten, but another choice of orbitals often changes a share by 10 to 60% of itself, and typically moves a centre by 0.1 eV, or by 0.3 for an early metal's d and 0.7 for a metal's p."}, "notes": ["Our DFT code projects the states on free atoms' orbitals, made orthogonal by Löwdin's method, and our own script averages over energy, so counts and shares are approximate.", "A shell's centre is the mean energy of the middle 80% of its filled states, over all its element's atoms, and its marks are the means around their 10% and 90% points. Its count includes its share of the bonds, so a formally empty shell has one too.", "Energies are from the Fermi level, and states are counted down to −12 eV, or −17 for K 3p and Br 4p. A shell may have gaps between its marks, so its centre is a mean and needn't be a level. Weight in a distant band can pull a mark far out, and the centre too.", "Densities of states are of both spins, and are converged to about 5%, except beside narrow peaks and in dips. Those at the Fermi level are averaged over about 0.1 eV, so beside a steep edge they take in its tail.", "The empty d shell of K isn't projected on, though those of Ca, Sr and Ba are. So the other atoms' figures take in part of that weight, and can read up to about a fifth higher than they would beside one of those three.", "The rest of the states lies in shells that aren't named, such as most elements' outer s, or in no orbital, as between the atoms. Most metals' empty p shells aren't projected on, so their neighbours' counts and shares take in part of that weight.", "These states are calculated without spin–orbit coupling, which would split Br 4p and Ir 5d.", "The remaining notes are on the crystal's structure and ground state.", "Without a U, r²SCAN+rVV10 can turn an insulating oxide or halide with moments into a metal.", "The magnetic orders were compared without spin–orbit coupling, which is strong on Ir, and can change which is lowest.", "r²SCAN+rVV10 can give a metal moments that are too large, or that the real one lacks, and can choose the wrong order."], "caution": "The crystal's structure or ground state is in some doubt; see the notes after the results.", "values": {"filled_shells": {"K 3p": {"electrons_per_atom": 6.0, "centre_eV": -12.73, "lower_mark_eV": -12.8, "upper_mark_eV": -12.7}, "Ir 5d": {"electrons_per_atom": 7.4, "centre_eV": -2.8, "lower_mark_eV": -4.5, "upper_mark_eV": -0.2}, "Br 4p": {"electrons_per_atom": 5.4, "centre_eV": -2.17, "lower_mark_eV": -4.4, "upper_mark_eV": -0.6}}, "states_at_the_fermi_level_per_eV_per_atom": 0.52, "mean_states_per_eV_per_atom_in_ranges_from_the_fermi_level": {"−1.5 to 0 eV": 1.16, "−0.3 to 0 eV": 0.78, "0 to 0.3 eV": 0.37, "0 to 1.5 eV": 0.075}, "shares_at_the_fermi_level_percent": {"Ir 5d": 52, "Br 4p": 47, "the rest": 1}, "states_at_the_fermi_level_per_eV_per_atom_of_its_element": {"Ir 5d": 2.42, "Br 4p": 0.36}}, "structure": {"cell": {"a": 10.167}, "sites": [["K", "8c", 0.25, 0.25, 0.25], ["Ir", "4a", 0, 0, 0], ["Br", "24e", 0.2432, 0, 0]], "relaxed_in": "r²SCAN+rVV10", "starting_structure": "a calculated one from the Materials Cloud three-dimensional crystals database, as copied in the data set Massive Atomic Diversity"}, "ground_state": {"method": "r²SCAN+rVV10", "program": "our DFT code", "energy_above_hull_meV_per_atom": 8, "magnetic_order": "ferromagnetic"}, "notes_on_the_results": {"notes": ["Within 1.5 eV of the Fermi level the density of states, per eV and atom and averaged over about 0.1 eV, is highest (1.74) at −1.00 eV. It stays above half of that from −2.18 to −0.18 eV, which reaches beyond those 1.5 eV. Unaveraged, it is under 0.002, as in a gap or a very light band, from about +0.28 to +1.63 eV.", "The remaining notes are on the crystal's structure and ground state.", "The crystal lies 8 meV per atom above another structure of this formula, one built by analogy with a form of K₂SnBr₆, in space group P4/mnc.", "The Ir ions lie on a symmetry axis and, by a rough count from the net moment, may have their d level partly filled. Uniform strains that split it led to no clearly lower state, but no run started from a Jahn–Teller distortion that alternates from ion to ion. So r²SCAN+rVV10 could have missed a gap that needs such a distortion, or an order of the orbitals or charges.", "Spin–orbit coupling takes the ground state's largest spin moment from 0.51 to 0.19 μB."]}, "run_times": {"this_property": ["Our DFT code, r²SCAN+rVV10 single point with density of states (9 atoms, 6×6×6 k-mesh, 11×11×11 k-mesh for the density of states, spin-polarised): 24 s on 16 vCPUs (AMD EPYC)."]}}